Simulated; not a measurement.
{"what": "Decomposition of Al(CH3CH(CH2)CH3)I2 in the gas", "formula": "AlC4H9I2", "abbreviations": {"CH3CH(CH2)CH3": "isobutyl, bound by its CH2"}, "about": "The first step by which one uncharged molecule falls into two, in the gas, which competes with atomic layer deposition. Routes of several steps, chains of radicals, reactions between molecules and those on surfaces weren't searched, and any of them can be far faster. The molecule is a precursor, a co-reactant or a possible by-product of a cycle that deposits a conductor, and may never have been made. Formulas show which atoms are joined, and no multiple bonds.", "method": {"program": "The DFT code, in Gaussian basis sets, with all electrons and scalar relativity (X2C), but for the values that are marked as in plane waves.", "search": "The learned potential OrbMol-v2 searched each species' shapes, conformers and spins. It also ranked the breaking of every bond outside a ring, and the usual eliminations, in which an atom or group moves through a ring of up to six to another that then leaves. It sought the saddles of up to six with low products. DFT followed the loss of each ligand from a metal, and what the potential found likeliest of the rest. Retro-ene steps, those that break two bonds of a ring, and most within one alkyl group weren't searched.", "structures": "The lowest few forms of each low spin, and the saddles, were relaxed in PBE0-D3(BJ), which also gave the harmonic vibrations. That used x2c-TZVPPall on C and H, and the energies' basis on other atoms.", "energies": "Single points on those structures, each with a search for lower electronic states, in x2c-TZVPPall (quadruple zeta from K on) with added diffuse functions, and with no counterpoise correction. Open shells are unrestricted, and so is a singlet where that lowers it. Each species has the spin that is lowest in ωB97M-V, which is the main method, and a saddle has the molecule's. ωB97M(2) is a double hybrid, which can fail badly for a partly filled d shell.", "CCSD(T)": "On restricted Hartree–Fock orbitals, in x2c-TZVPPall, plus MP2's change on going to x2c-QZVPPall with added diffuse functions. Hf to Hg instead have cc-pwCVTZ-PP and cc-pwCVQZ-PP, with core potentials. The valence is correlated, with any shells just under it. It isn't extrapolated to a complete basis.", "plane_waves": "Four functionals that are used on metals' surfaces are shown for comparison, and enter no rate. They are PAW single points on the same structures and spins, with 10 Å or more between periodic images, and cutoffs centred on 510 or 570 eV. RPBE has no dispersion, and optB88-vdW is close kin to rev-vdW-DF2, so their agreement shows little.", "thermal_terms": "An ideal gas of rigid rotors with unscaled harmonic vibrations, in one conformer. The entropy of modes under about 100 cm⁻¹ is damped by Grimme's formula. All the methods share these terms, and the spin–orbit shift.", "charges_and_bond_orders": "Intrinsic charges come from the DFT code's own form of intrinsic atomic orbitals, and bond orders are Wiberg–Mayer indices in similar orbitals.", "rates": "A channel with a saddle has transition-state theory's rate, with no tunnelling. One without is a rough ceiling, as no path was calculated: the equilibrium constant, times the rate at which its products would rejoin at every collision of hard spheres 5 Å across. That ceiling and kT/h cap every channel. A barrier to rejoining, a change of spin or the need to line up can make the real rate lower by powers of ten. Each is then slowed to 100 Pa of N2 by Lindemann and Hinshelwood's formula, with strong collisions and harmonic states. They're forward rates alone, and an error of 10 kJ/mol changes one 8-fold at 300 °C. The shared entropies' error can be tenfold too, and isn't in the spread."}, "check_against_measurements": "A check on 9 measured activation energies (of β-hydride elimination from alkyls of B, Al and Ga, and of the decay of SiH4, Si2H6 and GeH4) missed its marks, as only 5 gave a saddle in PBE0. With ωB97M-V added for such saddles, 9 of the same cases give one, and ωB97M-V is off by a mean of 10 kJ/mol (6.3%), and most on Si2H6, whose saddle lies under its products. Its changes between like molecules are 83% off, and too few are clear for a verdict. On 36 measured main-group bond enthalpies (nearly all to H, halogens or alkyls, and none of them to Ga or In), ωB97M-V is off by a mean of 10 kJ/mol (3.1%), and passes the marks that were set beforehand. Against 5 measured rates of silanes' and aluminium alkyls' eliminations at high pressure, the rates were off by a mean factor of 18.1 in ωB97M-V, 19.8 in PBE0-D3(BJ) and 86.0 in r²SCAN-D4. As free-energy barriers, in ωB97M-V, 8 differences between them of over 0.2 eV (0.68 on average) were 29% off, and 100% had the right sign. So ωB97M-V missed our pass mark (tenfold, with differences under 50% off and 85% right in sign). No transition metal's rate was checked, nor the slowing at low pressure.", "searched": {"starts_of_the_molecule": 36, "channels_ranked_by_the_learned_potential": 14, "saddles_sought": 4, "saddles_that_it_found": 4}, "channels": [{"reaction": "Al(CH3CH(CH2)CH3)I2 → AlHI2 + CH3C(CH2)CH3", "how": "H moves from C to Al through a ring of 4 atoms, and the bond between that Al and C breaks", "products_less_the_molecule": {"enthalpy_at_298_K_kJ_per_mol": {"ωB97M-V": 116.7, "PBE0-D3(BJ)": 125.8, "r²SCAN-D4": 115.9, "ωB97M(2)": 117.1, "CCSD(T)": 113.9}, "agreement": "They agree on its sign, and span 12 kJ/mol, or 10% of ωB97M-V's.", "the_same_in_plane_waves": {"rev-vdW-DF2": 104.3, "r²SCAN+rVV10": 118.6, "optB88-vdW": 103.2, "RPBE": 77.4}, "spin–orbit_shift_within_those_kJ_per_mol (self-consistent two-component PBE0's)": -0.1, "PBE0-D3(BJ)_entropy_at_298_K_and_1_bar_J_per_mol_K": 160}, "saddle": {"notes": "It's the lowest of 16 tries with the learned potential, refined in PBE0-D3(BJ). Only the potential's own saddle, which lies close by, was followed downhill to both sides. In ωB97M-V's enthalpy it lies below the separate products.", "over_the_molecule": {"enthalpy_at_298_K_kJ_per_mol": {"ωB97M-V": 109.3, "PBE0-D3(BJ)": 102.9, "r²SCAN-D4": 92.9, "ωB97M(2)": 113.7, "CCSD(T)": 114.3}, "agreement": "They agree on its sign, and span 21 kJ/mol, or 20% of ωB97M-V's.", "the_same_in_plane_waves": {"rev-vdW-DF2": 93.5, "r²SCAN+rVV10": 91.4, "optB88-vdW": 93.9, "RPBE": 102.4}, "PBE0-D3(BJ)_entropy_at_298_K_and_1_bar_J_per_mol_K": -23}, "in_PBE0-D3(BJ)": {"imaginary_wavenumber_cm⁻¹": 647, "breaking": [{"bond": "C–H", "length_Å": 1.741, "PBE0_order": 0.26}, {"bond": "Al–C", "length_Å": 2.05, "PBE0_order": 0.5}], "forming": [{"bond": "Al–H", "length_Å": 1.649, "PBE0_order": 0.53}], "atoms_Å": "Al 0.000 0.000 0.000; C 1.902 -0.707 -0.296; H 1.863 -1.517 -1.016; H 2.549 0.128 -0.539; C 1.745 -1.039 1.076; H 0.156 -0.516 1.558; C 2.413 -0.185 2.106; H 1.977 -0.320 3.094; H 2.379 0.870 1.835; H 3.465 -0.488 2.143; C 1.465 -2.461 1.447; H 2.419 -2.997 1.416; H 1.048 -2.547 2.449; H 0.792 -2.936 0.733; I -1.709 -1.404 -1.143; I -0.087 2.489 -0.016"}}, "forward_rate_at_300_°C": {"log10_per_s_in_100_Pa_of_N2": {"ωB97M-V": 2.1, "PBE0-D3(BJ)": 2.7, "r²SCAN-D4": 3.6, "ωB97M(2)": 1.7, "CCSD(T)": 1.6}, "in_ωB97M-V": {"at_high_pressure": {"log10_per_s": 2.1, "Arrhenius_energy_kJ_per_mol": 117, "log10_of_the_prefactor_per_s": 12.7}, "log10_of_the_share_of_10_Pa_of_this_reactant_that_this_step_alone_would_split_at_equilibrium": 0.0}}}, {"reaction": "Al(CH3CH(CH2)CH3)I2 → Al(CH3)I2 + CH3CHCH2", "how": "C moves from C to Al through a ring of 4 atoms, and the bond between that Al and C breaks", "products_less_the_molecule": {"enthalpy_at_298_K_kJ_per_mol": {"ωB97M-V": 81.9, "PBE0-D3(BJ)": 92.7, "r²SCAN-D4": 80.8, "ωB97M(2)": 84.1, "CCSD(T)": 80.5}, "agreement": "They agree on its sign, and span 12 kJ/mol, or 15% of ωB97M-V's.", "the_same_in_plane_waves": {"rev-vdW-DF2": 76.8, "r²SCAN+rVV10": 84.0, "optB88-vdW": 74.6, "RPBE": 40.4}, "PBE0-D3(BJ)_entropy_at_298_K_and_1_bar_J_per_mol_K": 184}, "saddle": {"notes": "It's the lowest of 16 tries with the learned potential, refined in PBE0-D3(BJ). Only the potential's own saddle, which lies close by, was followed downhill to both sides.", "over_the_molecule": {"enthalpy_at_298_K_kJ_per_mol": {"ωB97M-V": 148.7, "PBE0-D3(BJ)": 143.6, "r²SCAN-D4": 131.6, "ωB97M(2)": 155.5, "CCSD(T)": 153.7}, "agreement": "They agree on its sign, and span 24 kJ/mol, or 16% of ωB97M-V's.", "the_same_in_plane_waves": {"rev-vdW-DF2": 135.8, "r²SCAN+rVV10": 130.0, "optB88-vdW": 135.3, "RPBE": 141.6}, "spin–orbit_shift_within_those_kJ_per_mol (self-consistent two-component PBE0's)": 0.3, "PBE0-D3(BJ)_entropy_at_298_K_and_1_bar_J_per_mol_K": -13}, "in_PBE0-D3(BJ)": {"imaginary_wavenumber_cm⁻¹": 477, "breaking": [{"bond": "C–C", "length_Å": 2.127, "PBE0_order": 0.45}, {"bond": "Al–C", "length_Å": 1.984, "PBE0_order": 0.53}], "forming": [{"bond": "Al–C", "length_Å": 2.105, "PBE0_order": 0.41}], "atoms_Å": "Al 0.000 0.000 0.000; C -1.361 1.211 -0.786; H -2.340 1.036 -0.352; H -1.035 2.245 -0.785; C -1.048 0.464 -1.981; H -1.795 -0.231 -2.346; C 0.090 -1.303 -1.651; H 0.459 -1.219 -2.667; H -0.692 -2.056 -1.577; H 0.959 -1.668 -1.075; C -0.227 1.141 -3.030; H 0.671 1.587 -2.601; H -0.838 1.955 -3.433; H 0.054 0.482 -3.849; I -0.829 -1.469 1.837; I 2.263 1.049 0.210"}}, "forward_rate_at_300_°C": {"log10_per_s_in_100_Pa_of_N2": {"ωB97M-V": -1.0, "PBE0-D3(BJ)": -0.5, "r²SCAN-D4": 0.6, "ωB97M(2)": -1.6, "CCSD(T)": -1.4}, "in_ωB97M-V": {"at_high_pressure": {"log10_per_s": -1.0, "Arrhenius_energy_kJ_per_mol": 156, "log10_of_the_prefactor_per_s": 13.3}, "log10_of_the_share_of_10_Pa_of_this_reactant_that_this_step_alone_would_split_at_equilibrium": 0.0}}}, {"reaction": "Al(CH3CH(CH2)CH3)I2 → AlI2 + CH3CH(CH2)CH3", "how": "a ligand leaves the metal", "products_less_the_molecule": {"enthalpy_at_298_K_kJ_per_mol": {"ωB97M-V": 326.2, "PBE0-D3(BJ)": 303.6, "r²SCAN-D4": 287.8, "ωB97M(2)": 325.8, "CCSD(T)": 321.4}, "agreement": "They agree on its sign, and span 38 kJ/mol, or 12% of ωB97M-V's.", "the_same_in_plane_waves": {"rev-vdW-DF2": 293.6, "r²SCAN+rVV10": 289.2, "optB88-vdW": 292.9, "RPBE": 258.9}, "spin–orbit_shift_within_those_kJ_per_mol (self-consistent two-component PBE0's)": -1.3, "PBE0-D3(BJ)_entropy_at_298_K_and_1_bar_J_per_mol_K": 185}, "ceiling_on_the_forward_rate_at_300_°C": {"log10_per_s_in_100_Pa_of_N2": {"ωB97M-V": -10.0, "PBE0-D3(BJ)": -8.0, "r²SCAN-D4": -6.5, "ωB97M(2)": -10.0, "CCSD(T)": -9.6}, "in_ωB97M-V": {"at_high_pressure": {"log10_per_s": -10.0, "Arrhenius_energy_kJ_per_mol": 329, "log10_of_the_prefactor_per_s": 19.9}, "log10_of_the_share_of_10_Pa_of_this_reactant_that_this_step_alone_would_split_at_equilibrium": -7.9}}}, {"reaction": "Al(CH3CH(CH2)CH3)I2 → Al(CH3CHCH2)I2 + CH3", "how": "a covalent bond breaks", "products_less_the_molecule": {"enthalpy_at_298_K_kJ_per_mol": {"ωB97M-V": 328.5, "PBE0-D3(BJ)": 312.5, "r²SCAN-D4": 287.4, "ωB97M(2)": 335.8, "CCSD(T)": 327.6}, "agreement": "They agree on its sign, and span 48 kJ/mol, or 15% of ωB97M-V's.", "the_same_in_plane_waves": {"rev-vdW-DF2": 310.1, "r²SCAN+rVV10": 288.3, "optB88-vdW": 304.9, "RPBE": 275.4}, "PBE0-D3(BJ)_entropy_at_298_K_and_1_bar_J_per_mol_K": 169}, "ceiling_on_the_forward_rate_at_300_°C": {"log10_per_s_in_100_Pa_of_N2": {"ωB97M-V": -10.9, "PBE0-D3(BJ)": -9.4, "r²SCAN-D4": -7.2, "ωB97M(2)": -11.6, "CCSD(T)": -10.8}, "in_ωB97M-V": {"at_high_pressure": {"log10_per_s": -10.9, "Arrhenius_energy_kJ_per_mol": 331, "log10_of_the_prefactor_per_s": 19.3}, "log10_of_the_share_of_10_Pa_of_this_reactant_that_this_step_alone_would_split_at_equilibrium": -8.4}}}, {"reaction": "Al(CH3CH(CH2)CH3)I2 → Al(CH3CH(CH2)CH3)I + I", "how": "a ligand leaves the metal", "products_less_the_molecule": {"enthalpy_at_298_K_kJ_per_mol": {"ωB97M-V": 337.4, "PBE0-D3(BJ)": 332.9, "r²SCAN-D4": 330.3, "ωB97M(2)": 345.0, "CCSD(T)": 343.3}, "agreement": "They agree on its sign, and span 15 kJ/mol, or 4% of ωB97M-V's.", "the_same_in_plane_waves": {"rev-vdW-DF2": 321.0, "r²SCAN+rVV10": 331.6, "optB88-vdW": 319.9, "RPBE": 299.1}, "spin–orbit_shift_within_those_kJ_per_mol (self-consistent two-component PBE0's)": -32.0, "PBE0-D3(BJ)_entropy_at_298_K_and_1_bar_J_per_mol_K": 133}, "ceiling_on_the_forward_rate_at_300_°C": {"log10_per_s_in_100_Pa_of_N2": {"ωB97M-V": -14.0, "PBE0-D3(BJ)": -13.6, "r²SCAN-D4": -13.4, "ωB97M(2)": -14.7, "CCSD(T)": -14.6}, "in_ωB97M-V": {"at_high_pressure": {"log10_per_s": -14.0, "Arrhenius_energy_kJ_per_mol": 337, "log10_of_the_prefactor_per_s": 16.7}, "log10_of_the_share_of_10_Pa_of_this_reactant_that_this_step_alone_would_split_at_equilibrium": -9.8}}}], "these_channels_together": {"conditions": "10 Pa of the vapour in 100 Pa of N2. In ωB97M-V at 300 °C the fastest is Al(CH3CH(CH2)CH3)I2 → AlHI2 + CH3C(CH2)CH3, which has the rate of its saddle. It's for single molecules, with no oligomer counted.", "fastest_of_them_at_300_°C": "the same in every method", "log10_of_the_forward_rate_per_s": {"100 °C": {"ωB97M-V": -3.5, "PBE0-D3(BJ)": -2.6, "r²SCAN-D4": -1.2, "ωB97M(2)": -4.2, "CCSD(T)": -4.2}, "200 °C": {"ωB97M-V": -0.1, "PBE0-D3(BJ)": 0.6, "r²SCAN-D4": 1.7, "ωB97M(2)": -0.6, "CCSD(T)": -0.7}, "300 °C": {"ωB97M-V": 2.1, "PBE0-D3(BJ)": 2.7, "r²SCAN-D4": 3.6, "ωB97M(2)": 1.7, "CCSD(T)": 1.6}, "400 °C": {"ωB97M-V": 3.7, "PBE0-D3(BJ)": 4.2, "r²SCAN-D4": 4.9, "ωB97M(2)": 3.3, "CCSD(T)": 3.3}}, "spread_across_methods_in_powers_of_ten": {"100 °C": 3.0, "200 °C": 2.4, "300 °C": 1.9, "400 °C": 1.6}, "°C_at_which_the_forward_rate_reaches_0.01_per_s": {"ωB97M-V": 140, "PBE0-D3(BJ)": 115, "r²SCAN-D4": 80, "ωB97M(2)": 155, "CCSD(T)": 155}, "°C_at_which_Al(CH3CH(CH2)CH3)I2 → AlHI2 + CH3C(CH2)CH3_alone_would_split_1%_of_10_Pa_of_its_reactant_at_equilibrium": {"ωB97M-V": 95, "PBE0-D3(BJ)": 125, "r²SCAN-D4": 95, "ωB97M(2)": 100, "CCSD(T)": 90}}, "species": [{"species": "Al(CH3CH(CH2)CH3)I2", "spin_in_ωB97M-V": "singlet", "in_PBE0-D3(BJ)": {"ligands": [{"ligand": "CH3CH(CH2)CH3", "count": 1, "distances_Å": {"Al–C": [1.945]}, "summed_bond_order": 0.82, "intrinsic_charge_e": -0.29}, {"ligand": "I", "count": 2, "distances_Å": {"Al–I": [2.472]}, "summed_bond_order": 1.1, "intrinsic_charge_e": -0.19}], "centre's_charge_e": {"intrinsic": 0.69, "Bader": 2.18}, "dipole_moment_D": 2.19, "highest_filled_level_eV": -7.56, "orbital_gap_eV": 6.17, "zero_point_energy_kJ_per_mol": 323.4, "entropy_at_298_K_J_per_mol_K": 455, "atoms_Å": "Al 0.000 0.000 0.000; C 1.469 -0.350 -1.226; H 1.408 -1.395 -1.550; H 1.353 0.265 -2.125; C 2.822 -0.083 -0.558; H 2.874 0.982 -0.304; C 3.976 -0.401 -1.499; H 3.904 0.180 -2.420; H 4.940 -0.179 -1.034; H 3.969 -1.460 -1.770; C 2.944 -0.876 0.735; H 2.169 -0.593 1.462; H 2.843 -1.949 0.546; H 3.905 -0.709 1.226; I -1.774 -1.653 0.477; I -0.129 2.175 1.177"}}, {"species": "AlI2", "spin_in_ωB97M-V": "doublet", "in_PBE0-D3(BJ)": {"ligands": [{"ligand": "I", "count": 2, "distances_Å": {"Al–I": [2.493]}, "summed_bond_order": 1.17, "intrinsic_charge_e": -0.17}], "centre's_charge_e": {"intrinsic": 0.34, "Bader": 1.42}, "atoms_Å": "Al 0.000 0.000 0.000; I 1.438 1.149 1.682; I 0.292 -2.440 -0.414"}}, {"species": "CH3CH(CH2)CH3", "spin_in_ωB97M-V": "doublet", "in_PBE0-D3(BJ)": {"bond_lengths_Å": {"C–H": [1.08, 1.09, 1.1], "C–C": [1.48, 1.52]}, "atoms_Å": "C 0.000 0.000 0.000; H -0.539 0.512 0.787; H -0.554 -0.681 -0.634; C 1.479 0.079 -0.081; H 1.898 -0.704 0.575; C 1.981 -0.205 -1.493; H 1.623 0.559 -2.188; H 3.072 -0.210 -1.528; H 1.628 -1.175 -1.850; C 1.999 1.418 0.432; H 3.091 1.441 0.431; H 1.659 1.609 1.452; H 1.643 2.235 -0.199"}}, {"species": "Al(CH3CH(CH2)CH3)I", "spin_in_ωB97M-V": "doublet", "in_PBE0-D3(BJ)": {"ligands": [{"ligand": "CH3CH(CH2)CH3", "count": 1, "distances_Å": {"Al–C": [1.981]}, "summed_bond_order": 0.86, "intrinsic_charge_e": -0.29}, {"ligand": "I", "count": 1, "distances_Å": {"Al–I": [2.519]}, "summed_bond_order": 1.13, "intrinsic_charge_e": -0.23}], "centre's_charge_e": {"intrinsic": 0.52, "Bader": 1.42}, "atoms_Å": "Al 0.000 0.000 0.000; C 1.385 1.409 -0.140; H 1.071 2.070 -0.958; H 2.330 0.951 -0.457; C 1.582 2.195 1.156; H 0.624 2.652 1.428; C 1.996 1.272 2.293; H 2.154 1.824 3.221; H 1.230 0.515 2.497; H 2.927 0.750 2.049; C 2.601 3.313 0.970; H 2.720 3.896 1.887; H 2.298 3.994 0.173; H 3.579 2.902 0.705; I -2.111 0.661 1.205"}}, {"species": "I", "spin_in_ωB97M-V": "doublet"}, {"species": "Al(CH3CHCH2)I2", "spin_in_ωB97M-V": "doublet", "in_PBE0-D3(BJ)": {"ligands": [{"ligand": "CH3CHCH2", "count": 1, "distances_Å": {"Al–C": [2.022, 2.136]}, "summed_bond_order": 1.01, "intrinsic_charge_e": -0.23}, {"ligand": "I", "count": 2, "distances_Å": {"Al–I": [2.472]}, "summed_bond_order": 1.07, "intrinsic_charge_e": -0.2}], "centre's_charge_e": {"intrinsic": 0.63, "Bader": 2.17}, "atoms_Å": "Al 0.000 0.000 0.000; C -0.044 -1.276 -1.568; H 0.594 -0.953 -2.385; H -1.076 -1.491 -1.830; C 0.561 -2.005 -0.478; H -0.094 -2.633 0.121; C 2.022 -2.319 -0.450; H 2.219 -3.219 -1.046; H 2.382 -2.506 0.561; H 2.616 -1.510 -0.879; I -2.047 0.247 1.364; I 1.855 1.622 0.195"}}, {"species": "CH3", "spin_in_ωB97M-V": "doublet", "in_PBE0-D3(BJ)": {"bond_lengths_Å": {"C–H": [1.08]}, "atoms_Å": "C 0.000 0.000 0.000; H 0.208 0.568 0.894; H -0.318 -1.029 0.076; H 0.110 0.460 -0.970"}}, {"species": "AlHI2", "spin_in_ωB97M-V": "singlet", "in_PBE0-D3(BJ)": {"ligands": [{"ligand": "H", "count": 1, "distances_Å": {"Al–H": [1.568]}, "summed_bond_order": 0.88, "intrinsic_charge_e": -0.21}, {"ligand": "I", "count": 2, "distances_Å": {"Al–I": [2.459]}, "summed_bond_order": 1.13, "intrinsic_charge_e": -0.18}], "centre's_charge_e": {"intrinsic": 0.57, "Bader": 2.17}, "atoms_Å": "Al 0.000 0.000 0.000; H -0.079 -0.419 1.509; I -1.718 1.458 -0.985; I 1.841 -0.797 -1.423"}}, {"species": "CH3C(CH2)CH3", "spin_in_ωB97M-V": "singlet", "in_PBE0-D3(BJ)": {"bond_lengths_Å": {"C–H": [1.08, 1.09], "C–C": [1.33, 1.5]}, "atoms_Å": "C 0.000 0.000 0.000; H -0.482 0.463 -0.853; H 0.556 0.648 0.667; C -0.087 -1.308 0.218; C 0.572 -1.965 1.389; H 1.279 -2.731 1.056; H -0.168 -2.475 2.014; H 1.108 -1.246 2.008; C -0.849 -2.218 -0.691; H -1.301 -1.676 -1.521; H -1.642 -2.738 -0.144; H -0.194 -2.993 -1.101"}}, {"species": "Al(CH3)I2", "spin_in_ωB97M-V": "singlet", "in_PBE0-D3(BJ)": {"ligands": [{"ligand": "CH3", "count": 1, "distances_Å": {"Al–C": [1.934]}, "summed_bond_order": 0.84, "intrinsic_charge_e": -0.33}, {"ligand": "I", "count": 2, "distances_Å": {"Al–I": [2.47]}, "summed_bond_order": 1.1, "intrinsic_charge_e": -0.19}], "centre's_charge_e": {"intrinsic": 0.72, "Bader": 2.2}, "atoms_Å": "Al 0.000 0.000 0.000; C -0.327 1.906 0.013; H -0.190 2.299 1.025; H -1.357 2.118 -0.280; H 0.351 2.436 -0.657; I 1.997 -0.976 -1.076; I -1.571 -1.561 1.092"}}, {"species": "CH3CHCH2", "spin_in_ωB97M-V": "singlet", "in_PBE0-D3(BJ)": {"bond_lengths_Å": {"C–H": [1.08, 1.09], "C–C": [1.32, 1.49]}, "atoms_Å": "C 0.000 0.000 0.000; H 0.525 0.502 0.806; H -0.525 0.626 -0.711; C 0.003 -1.321 -0.107; H -0.538 -1.779 -0.932; C 0.697 -2.253 0.824; H 1.432 -2.864 0.292; H 1.212 -1.713 1.619; H -0.012 -2.948 1.284"}}], "relaxed_again_in_plane_waves": {"method": "From the same search, relaxed in rev-vdW-DF2 with the spin held, and with vibrations by finite differences. Its entropy is harmonic, at 1 bar, with softer modes raised to 50 cm⁻¹.", "species": [{"species": "Al(CH3CH(CH2)CH3)I2", "in_rev-vdW-DF2": {"spin": "singlet", "entropy_at_298_K_J_per_mol_K": 466, "wavenumbers_cm⁻¹_(imaginary_as_negative)": "14 47 59 70 148 170 206 235 265 344 367 408 418 645 667 802 900 930 938 991 1052 1144 1154 1184 1307 1313 1351 1369 1387 1429 1442 1451 1455 2906 2910 2913 2932 2955 2972 2996 3006 3008"}}]}, "run_times": ["search over shapes, conformers and spins, with the learned potential OrbMol-v2, 10 runs (3 to 16 atoms): 10 to 91 s each on 4 vCPUs (AMD EPYC, Intel Xeon).", "rev-vdW-DF2 relaxations and vibrations in plane waves, in the DFT code (16 atoms): 1,682 s on 8 vCPUs (AMD EPYC).", "single points in four functionals in plane waves, in the DFT code, in which at least one calculation stopped for want of memory, 2 runs (16 atoms): 90 to 91 s each on 8 vCPUs (AMD EPYC).", "single points in four functionals in plane waves, in the DFT code, 2 runs (16 atoms): 68 to 130 s each on 16 vCPUs (AMD EPYC).", "PBE0-D3(BJ) relaxations and vibrations, in the DFT code, 3 runs (12 to 16 atoms): 237 to 610 s each on 8 vCPUs (AMD EPYC).", "single points in four functionals, with PBE0's charges and bond orders, in the DFT code, 5 runs (12 to 16 atoms): 85 to 181 s each on 8 vCPUs (AMD EPYC).", "survey of the ways to fall apart, with the learned potential OrbMol-v2 (16 atoms): 83 s on 4 vCPUs (AMD EPYC).", "PBE0 single points without and with spin–orbit coupling, in the DFT code, 3 runs (16 atoms): 10 to 21 s each on 8 vCPUs (AMD EPYC).", "CCSD(T) in a triple-zeta basis, and MP2 in a quadruple-zeta one, in the DFT code, 6 runs (7 to 16 atoms): 36 to 787 s each on 16 vCPUs (AMD EPYC).", "PBE0-D3(BJ) relaxations and vibrations, in the DFT code, 8 runs (1 to 13 atoms): 8 to 340 s each on 4 vCPUs (AMD EPYC).", "single points in four functionals, with PBE0's charges and bond orders, in the DFT code, 8 runs (1 to 13 atoms): 8 to 103 s each on 4 vCPUs (AMD EPYC).", "PBE0 single points without and with spin–orbit coupling, in the DFT code, 10 runs (1 to 15 atoms): 3 to 94 s each on 4 vCPUs (AMD EPYC).", "CCSD(T) in a triple-zeta basis, and MP2 in a quadruple-zeta one, in the DFT code, 5 runs (3 to 13 atoms): 7 to 86 s each on 8 vCPUs (AMD EPYC).", "single points in four functionals in plane waves, in the DFT code, 12 runs (1 to 16 atoms): 65 to 297 s each on 8 vCPUs (AMD EPYC).", "CCSD(T) in a triple-zeta basis, and MP2 in a quadruple-zeta one, in the DFT code, 2 runs (1 to 4 atoms): 4 to 5 s each on 4 vCPUs (AMD EPYC).", "search for a saddle point, with the learned potential OrbMol-v2, 4 runs (16 atoms): 150 to 208 s each on 4 vCPUs (AMD EPYC).", "PBE0-D3(BJ) saddle search and vibrations, in the DFT code, 2 runs (16 atoms): 198 to 220 s each on 8 vCPUs (AMD EPYC)."]}